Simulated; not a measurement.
{"material": "Hf(0001) on La₂O₃(0001) (A-type sesquioxide structure)", "family": "metal films on oxides and halides", "design": {"metal": "Hf(0001)", "substrate": "La2O3(0001)"}, "interface": "Hf(0001) on La₂O₃(0001) (A-type sesquioxide structure)", "metal_structure": "hcp", "model": "A clean film on a clean face, at 0 K. It is strained to a common cell with at least six of its atoms to a layer, and never to a smaller one or a multiple of that, even where the two lattices match, so it usually meets the face at many different sites. The work of adhesion is the work to part them, or twice the metal's surface energy if that is less. The contact angle follows from it by the Young–Dupré equation.", "method": "r²SCAN+rVV10 with PAW at 450 eV, in the DFT code. The learned potential PET-MAD searched for the face's reconstruction and the film's placing, and DFT relaxed the lowest that it found, with the ceramic's lower half held and the film's outer layers rigid. There is no dipole correction. Each material's crystal and surface energy, and an insulator's band edges, were calculated once beforehand, and aren't among this design's timed runs.", "check_against_measurements": {"summary": "The work of adhesion was compared with published wetting, mostly read at second hand (Harding 1970, Ogino 1973, Li 1992, Gladkikh 2015, and others). Nearly all is of liquid drops, whose works were divided by 0.78, the median ratio of the liquids' measured tensions to the calculated surface energies. On 46 pairs, changes were 0.73 J/m² off, against 0.84 for predicting none, but changes of substrate alone were no better than predicting none, and Fe, Co and Ni on silica came out about 1 J/m² too low. So the least change is supported only for a change of metal. A single contact angle, fitted to all pairs, does better, at 0.60. Pairs that reacted in the laboratory were left out, though some are allowed here, such as Ti on MgO. The angle was not scored, and the height and the barrier are unchecked. Three pairs that were found later, on Y₂O₃ and BaTiO₃, were missed by 0.4 to 0.6 J/m², and leave those figures nearly as they are. Only 16 of the listed crystals were compared, so the rest are unchecked, as are films of Sb, Bi and compounds.", "properties": {"work of adhesion": {"bar": "missed, with an error in a change of 0.73 J/m² where at most 0.45 was allowed, and 73% of signs right where 80% were needed", "least_change_taken_as_resolved": "0.8 J/m²"}}, "failed": {"a work of adhesion's change between two substrates": "an error in a change of 0.68 J/m², against a bar of 0.45 and 0.60 for predicting no change"}}, "warnings": ["A barrier below about 1 eV may be no barrier at all, since r²SCAN's Fermi level stops near its own conduction edge, which lies up to 0.8 eV below HSE06's."], "work_of_adhesion_J_per_m2": 1.74, "work_to_part_J_per_m2": 1.74, "work_to_part_before_sides_relax_J_per_m2": 3.95, "work_to_part_by_PET_MAD_J_per_m2": 1.73, "given_back_as_sides_relax_J_per_m2": {"film": 0.31, "ceramic": 1.9}, "contact_angle_degrees": 101, "metal_surface_energy_J_per_m2": 2.17, "ceramic_surface_energy_mean_of_both_faces_J_per_m2": 0.98, "first_layer_above_highest_ceramic_atom_angstrom": 1.23, "first_layer_to_nearest_ceramic_atom": {"Hf–O": {"least_angstrom": 2.08, "mean_angstrom": 2.31, "film_atoms": 12, "film_atoms_near_the_least": 11, "near_means_within_angstrom": 0.35}, "Hf–La": {"least_angstrom": 3.08, "mean_angstrom": 3.32, "film_atoms": 12, "film_atoms_near_the_least": 11, "near_means_within_angstrom": 0.35}}, "in_the_top_angstrom_of_a_cell_of_the_bare_face": "1 O and 1 La", "area_angstrom2": 106.9, "film_principal_strains": [0.068, -0.0507], "angle_as_laid_between_film_shortest_in_plane_bond_and_face_shortest_repeat_degrees": 27.0, "k_mesh": [4, 2, 1], "electron_barrier_with_HSE06_edges_eV": 1.0, "ceramic_HSE06_gap_on_its_mesh_eV": 5.29, "barrier_range_over_the_middle_atoms_eV": 0.73, "barrier_definition": "The bulk's HSE06 conduction edge, lined up on the electrostatic potential at the slab's middle atoms, less the slab's r²SCAN+rVV10 Fermi level. The range is the span of those atoms' line-ups. That span is between single sites of a thin, relaxed slab, and isn't the mean's error. In 173 test designs the innermost atoms alone moved the mean by at most about 0.25 eV.", "bulk_HSE06_and_r2SCAN_edges_seconds_on_16_CPUs": 53, "structure_relaxed_by_PET_MAD": {"cell_angstrom": [[0.0, 6.805, 0.0], [-15.715, 0.0, 0.0], [0.0, 0.0, 31.23]], "elements": ["O", "O", "O", "O", "O", "O", "O", "O", "La", "La", "La", "La", "La", "La", "La", "La", "O", "O", "O", "O", "O", "O", "O", "O", "La", "La", "La", "La", "La", "La", "La", "La", "O", "O", "O", "O", "O", "O", "O", "O", "O", "O", "O", "O", "O", "O", "O", "O", "La", "La", "La", "La", "La", "La", "La", "La", "O", "O", "O", "O", "O", "O", "O", "O", "La", "La", "La", "La", "La", "La", "La", "La", "O", "O", "O", "O", "O", "O", "O", "O", "Hf", "Hf", "Hf", "Hf", "Hf", "Hf", "Hf", "Hf", "Hf", "Hf", "Hf", "Hf", "Hf", "Hf", "Hf", "Hf", "Hf", "Hf", "Hf", "Hf", "Hf", "Hf", "Hf", "Hf", "Hf", "Hf", "Hf", "Hf", "Hf", "Hf", "Hf", "Hf", "Hf", "Hf", "Hf", "Hf", "Hf", "Hf", "Hf", "Hf", "Hf", "Hf", "Hf", "Hf", "Hf", "Hf", "Hf", "Hf"], "positions_angstrom": [[-11.78, 2.272, 5.5], [-13.745, 5.675, 5.5], [-7.852, 2.272, 5.5], [-9.816, 5.675, 5.5], [-3.923, 2.272, 5.5], [-5.888, 5.675, 5.5], [-15.709, 2.272, 5.5], [-1.959, 5.675, 5.5], [-9.804, 1.147, 6.103], [-11.768, 4.549, 6.103], [-5.876, 1.147, 6.103], [-7.84, 4.549, 6.103], [-1.947, 1.147, 6.103], [-3.911, 4.549, 6.103], [-13.733, 1.147, 6.103], [-15.697, 4.549, 6.103], [-11.805, 6.79, 7.606], [-13.769, 3.388, 7.606], [-7.876, 6.79, 7.606], [-9.841, 3.388, 7.606], [-3.948, 6.79, 7.606], [-5.912, 3.388, 7.606], [-0.019, 6.79, 7.606], [-1.983, 3.388, 7.606], [-11.782, 2.271, 9.084], [-13.746, 5.673, 9.084], [-7.853, 2.271, 9.084], [-9.818, 5.673, 9.084], [-3.925, 2.271, 9.084], [-5.889, 5.673, 9.084], [-15.711, 2.271, 9.084], [-1.96, 5.673, 9.084], [-9.822, 1.134, 9.743], [-11.786, 4.536, 9.743], [-5.893, 1.134, 9.743], [-7.857, 4.536, 9.743], [-1.964, 1.134, 9.743], [-3.929, 4.536, 9.743], [-13.75, 1.134, 9.743], [-0.0, 4.536, 9.743], [-11.797, 2.243, 11.603], [-13.7, 5.678, 11.594], [-7.849, 2.248, 11.646], [-9.802, 5.663, 11.582], [-3.932, 2.254, 11.599], [-5.917, 5.657, 11.552], [0.023, 2.34, 11.559], [-2.004, 5.672, 11.581], [-9.854, 1.12, 12.15], [-11.772, 4.507, 12.162], [-5.859, 1.093, 12.14], [-7.857, 4.527, 12.144], [-1.875, 1.156, 12.155], [-3.949, 4.528, 12.136], [-13.833, 1.137, 12.207], [-15.708, 4.624, 12.175], [-11.561, -0.02, 13.946], [-13.528, 3.447, 13.962], [-7.83, -0.061, 13.959], [-9.796, 3.397, 13.875], [-4.114, -0.013, 13.886], [-5.831, 3.411, 13.881], [-0.081, 0.011, 13.464], [-2.126, 3.464, 13.865], [-11.772, 2.195, 15.183], [-13.484, 5.584, 15.268], [-7.777, 2.243, 15.065], [-9.699, 5.609, 15.172], [-3.868, 2.24, 15.001], [-5.912, 5.603, 15.291], [0.0, 2.47, 15.621], [-2.016, 5.714, 15.037], [-9.454, 1.657, 16.584], [-11.557, 4.27, 16.803], [-6.203, 1.057, 16.814], [-7.872, 4.361, 15.97], [-1.994, 1.1, 15.861], [-3.744, 5.996, 16.95], [-13.757, 1.03, 15.886], [0.052, 5.046, 15.855], [-7.907, 4.556, 18.038], [-8.094, 7.563, 18.086], [-10.791, 5.832, 18.229], [-13.265, 4.054, 18.314], [-10.646, 9.313, 18.171], [-13.375, 7.728, 17.957], [-15.783, 5.478, 17.904], [-18.598, 4.322, 18.14], [-15.875, 9.368, 18.704], [-18.23, 7.61, 17.881], [-21.088, 6.165, 18.324], [-21.089, 9.339, 18.173], [-7.325, 6.009, 20.668], [-7.35, 9.28, 20.511], [-9.937, 7.608, 20.624], [-12.56, 5.908, 20.65], [-9.955, 4.2, 20.614], [-12.593, 9.234, 20.651], [-15.177, 7.474, 20.726], [-17.792, 5.952, 20.596], [-15.164, 4.314, 20.804], [-17.873, 9.364, 20.728], [-20.365, 7.71, 20.655], [-20.453, 4.275, 20.644], [-8.05, 4.233, 23.216], [-8.05, 7.635, 23.216], [-10.67, 5.934, 23.216], [-13.289, 4.233, 23.216], [-10.67, 9.337, 23.216], [-13.289, 7.635, 23.216], [-15.908, 5.934, 23.216], [-18.527, 4.233, 23.216], [-15.908, 9.337, 23.216], [-18.527, 7.635, 23.216], [-21.146, 5.934, 23.216], [-21.146, 9.337, 23.216], [-7.177, 5.934, 25.73], [-7.177, 9.337, 25.73], [-9.796, 7.635, 25.73], [-12.416, 5.934, 25.73], [-9.796, 4.233, 25.73], [-12.416, 9.337, 25.73], [-15.035, 7.635, 25.73], [-17.654, 5.934, 25.73], [-15.035, 4.233, 25.73], [-17.654, 9.337, 25.73], [-20.273, 7.635, 25.73], [-20.273, 4.233, 25.73]]}, "structure_relaxed_by_DFT": {"cell_angstrom": [[0.0, 6.805, 0.0], [-15.715, 0.0, 0.0], [0.0, 0.0, 31.23]], "elements": ["O", "O", "O", "O", "O", "O", "O", "O", "La", "La", "La", "La", "La", "La", "La", "La", "O", "O", "O", "O", "O", "O", "O", "O", "La", "La", "La", "La", "La", "La", "La", "La", "O", "O", "O", "O", "O", "O", "O", "O", "O", "O", "O", "O", "O", "O", "O", "O", "La", "La", "La", "La", "La", "La", "La", "La", "O", "O", "O", "O", "O", "O", "O", "O", "La", "La", "La", "La", "La", "La", "La", "La", "O", "O", "O", "O", "O", "O", "O", "O", "Hf", "Hf", "Hf", "Hf", "Hf", "Hf", "Hf", "Hf", "Hf", "Hf", "Hf", "Hf", "Hf", "Hf", "Hf", "Hf", "Hf", "Hf", "Hf", "Hf", "Hf", "Hf", "Hf", "Hf", "Hf", "Hf", "Hf", "Hf", "Hf", "Hf", "Hf", "Hf", "Hf", "Hf", "Hf", "Hf", "Hf", "Hf", "Hf", "Hf", "Hf", "Hf", "Hf", "Hf", "Hf", "Hf", "Hf", "Hf"], "positions_angstrom": [[-11.78, 2.272, 5.5], [-13.745, 5.675, 5.5], [-7.852, 2.272, 5.5], [-9.816, 5.675, 5.5], [-3.923, 2.272, 5.5], [-5.888, 5.675, 5.5], [-15.709, 2.272, 5.5], [-1.959, 5.675, 5.5], [-9.804, 1.147, 6.103], [-11.768, 4.549, 6.103], [-5.876, 1.147, 6.103], [-7.84, 4.549, 6.103], [-1.947, 1.147, 6.103], [-3.911, 4.549, 6.103], [-13.733, 1.147, 6.103], [-15.697, 4.549, 6.103], [-11.805, 6.79, 7.606], [-13.769, 3.388, 7.606], [-7.876, 6.79, 7.606], [-9.841, 3.388, 7.606], [-3.948, 6.79, 7.606], [-5.912, 3.388, 7.606], [-0.019, 6.79, 7.606], [-1.983, 3.388, 7.606], [-11.782, 2.271, 9.084], [-13.746, 5.673, 9.084], [-7.853, 2.271, 9.084], [-9.818, 5.673, 9.084], [-3.925, 2.271, 9.084], [-5.889, 5.673, 9.084], [-15.711, 2.271, 9.084], [-1.96, 5.673, 9.084], [-9.822, 1.134, 9.743], [-11.786, 4.536, 9.743], [-5.893, 1.134, 9.743], [-7.857, 4.536, 9.743], [-1.964, 1.134, 9.743], [-3.929, 4.536, 9.743], [-13.75, 1.134, 9.743], [0.0, 4.536, 9.743], [-11.789, 2.25, 11.527], [-13.714, 5.679, 11.557], [-7.848, 2.259, 11.58], [-9.799, 5.671, 11.524], [-3.941, 2.241, 11.533], [-5.928, 5.653, 11.502], [0.004, 2.348, 11.551], [-1.993, 5.658, 11.556], [-9.842, 1.133, 12.176], [-11.749, 4.502, 12.168], [-5.879, 1.088, 12.15], [-7.872, 4.532, 12.192], [-1.894, 1.145, 12.186], [-3.972, 4.513, 12.158], [-13.812, 1.149, 12.242], [-15.682, 4.636, 12.202], [-11.617, 0.024, 13.79], [-13.534, 3.412, 13.821], [-7.868, -0.06, 13.825], [-9.861, 3.412, 13.723], [-4.113, -0.066, 13.765], [-5.83, 3.396, 13.755], [-0.063, 0.045, 13.393], [-2.228, 3.425, 13.842], [-11.737, 2.206, 15.143], [-13.422, 5.563, 15.206], [-7.697, 2.247, 15.125], [-9.748, 5.69, 15.176], [-3.962, 2.15, 15.027], [-5.942, 5.638, 15.25], [-0.008, 2.386, 15.508], [-2.058, 5.648, 15.019], [-9.49, 1.635, 16.478], [-11.52, 4.267, 16.714], [-6.088, 0.998, 16.693], [-7.985, 4.388, 15.882], [-2.016, 1.063, 15.766], [-3.777, 5.987, 16.849], [-13.786, 1.02, 15.772], [0.077, 5.042, 15.736], [-7.893, 4.512, 17.976], [-8.092, 7.531, 18.029], [-10.804, 5.893, 18.153], [-13.251, 4.112, 18.264], [-10.596, 9.318, 18.089], [-13.421, 7.691, 17.847], [-15.784, 5.471, 17.764], [-18.574, 4.329, 18.082], [-15.843, 9.364, 18.598], [-18.203, 7.581, 17.824], [-21.067, 6.172, 18.23], [-21.093, 9.346, 18.107], [-7.347, 6.006, 20.582], [-7.4, 9.308, 20.433], [-9.942, 7.607, 20.526], [-12.569, 5.98, 20.568], [-10.011, 4.233, 20.505], [-12.65, 9.193, 20.53], [-15.196, 7.438, 20.605], [-17.844, 5.989, 20.541], [-15.223, 4.333, 20.672], [-17.883, 9.341, 20.606], [-20.406, 7.752, 20.585], [-20.466, 4.251, 20.559], [-8.016, 4.246, 23.102], [-8.016, 7.648, 23.102], [-10.635, 5.947, 23.102], [-13.254, 4.246, 23.102], [-10.635, 9.349, 23.102], [-13.254, 7.648, 23.102], [-15.874, 5.947, 23.102], [-18.493, 4.246, 23.102], [-15.874, 9.349, 23.102], [-18.493, 7.648, 23.102], [-21.112, 5.947, 23.102], [-21.112, 9.349, 23.102], [-7.143, 5.947, 25.615], [-7.143, 9.349, 25.615], [-9.762, 7.648, 25.615], [-12.382, 5.947, 25.615], [-9.762, 4.246, 25.615], [-12.382, 9.349, 25.615], [-15.001, 7.648, 25.615], [-17.62, 5.947, 25.615], [-15.001, 4.246, 25.615], [-17.62, 9.349, 25.615], [-20.239, 7.648, 25.615], [-20.239, 4.246, 25.615]]}, "notes_on_the_results": {"warnings": ["The ceramic's top, from which the height is taken, is at its highest O, and 1.06 Å above the bare face's. Of the atoms in its outer 1 Å, 5 of 8 O have risen by 0.12 to 1.07 Å, 1 of 8 La has risen by 0.34 Å and 2 of 8 La have sunk by 0.14 to 0.15 Å. The rest have kept their heights within 0.1 Å."]}, "run_times": ["search of a film's placings with PET-MAD (128 atoms): 127 s on 16 vCPUs (AMD EPYC).", "r²SCAN+rVV10 relaxation of a slab, 5 runs (48 to 128 atoms): 32 to 1,077 s each on 16 vCPUs (AMD EPYC, Intel Xeon).", "r²SCAN+rVV10 levels of a slab (128 atoms): 196 s on 16 vCPUs (AMD EPYC)."]}